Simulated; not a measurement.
{"formula": "C16H17NO", "space_group": "Pc", "property": "orbital make-up of the electronic states", "method": {"name": "r²SCAN+rVV10, with Löwdin's projections of the states", "program": "our DFT code", "known_error": "In our tests on 61 crystals, our DFT code and VASP agreed within 0.05 eV on a centre and 1 point on a share nine times in ten, but another choice of orbitals often changes a share by 10 to 60% of itself, and typically moves a centre by 0.1 eV, or by 0.3 for an early metal's d and 0.7 for a metal's p."}, "notes": ["Our DFT code projects the states on free atoms' orbitals, made orthogonal by Löwdin's method, and our own script averages over energy, so counts and shares are approximate.", "A shell's centre is the mean energy of the middle 80% of its filled states, over all its element's atoms, and its marks are the means around their 10% and 90% points. Its count includes its share of the bonds, so a formally empty shell has one too.", "Energies are from the valence-band top, and states are counted down to −12 eV. A shell may have gaps between its marks, so its centre is a mean and needn't be a level. Weight in a distant band can pull a mark far out, and the centre too.", "The shares of the highest filled and the lowest empty state are means over any states that are degenerate with them. Those within 0.3 eV can differ, since a flatter band nearby can outweigh that state.", "The rest of the states lies in shells that aren't named, such as most elements' outer s, or in no orbital, as between the atoms.", "The remaining notes are on the crystal's structure and ground state.", "In a crystal of molecules, the gap in r²SCAN+rVV10 was typically 35 to 45% narrower than by G₀W₀ in our tests."], "caution": "Some of these results are doubtful; see the notes after them.", "structure": {"cell": {"a": 5.497, "b": 4.894, "c": 22.8, "beta": 98.2}, "sites": [["C", "2a", 0, 0.0261, 0], ["C", "2a", 0.0063, 0.0732, 0.6907], ["C", "2a", 0.1076, 0.2065, 0.5927], ["C", "2a", 0.1302, 0.4892, 0.8311], ["C", "2a", 0.1465, 0.3816, 0.7756], ["C", "2a", 0.1817, 0.1179, 0.4767], ["C", "2a", 0.2955, 0.3499, 0.5703], ["C", "2a", 0.3285, 0.3078, 0.5109], ["C", "2a", 0.4605, 0.4577, 0.1084], ["C", "2a", 0.5181, 0.4685, 0.4845], ["C", "2a", 0.6016, 0.1088, 0.255], ["C", "2a", 0.7744, 0.2096, 0.8365], ["C", "2a", 0.7886, 0.0967, 0.7808], ["C", "2a", 0.9422, 0.404, 0.8616], ["C", "2a", 0.9602, 0.0193, 0.5578], ["C", "2a", 0.9777, 0.1875, 0.7501], ["H", "2a", 0.064, 0.4618, 0.6637], ["H", "2a", 0.2092, 0.0823, 0.4311], ["H", "2a", 0.2624, 0.3596, 0.3502], ["H", "2a", 0.2937, 0.447, 0.752], ["H", "2a", 0.4051, 0.2446, 0.1], ["H", "2a", 0.4602, 0.5031, 0.6555], ["H", "2a", 0.4776, 0.3126, 0.9854], ["H", "2a", 0.4475, 0.1125, 0.2803], ["H", "2a", 0.5234, 0.4081, 0.4387], ["H", "2a", 0.5307, 0.0628, 0.2089], ["H", "2a", 0.6497, 0.4768, 0.0998], ["H", "2a", 0.702, 0.4386, 0.509], ["H", "2a", 0.6259, 0.1452, 0.8601], ["H", "2a", 0.6829, 0.3127, 0.2555], ["H", "2a", 0.8146, 0.0852, 0.0759], ["H", "2a", 0.8861, 0.1706, 0.9726], ["H", "2a", 0.9266, 0.4909, 0.9047], ["O", "2a", 0.9839, 0.1727, 0.1795], ["N", "2a", 0.0645, 0.2618, 0.6513]], "relaxed_in": "r²SCAN+rVV10", "starting_structure": "a measured one from the Crystallography Open Database"}, "values": {"filled_shells": {"C 2p": {"electrons_per_atom": 2.9, "centre_eV": -4.53, "lower_mark_eV": -8.8, "upper_mark_eV": -0.9}, "H 1s": {"electrons_per_atom": 0.7, "centre_eV": -5.25, "lower_mark_eV": -9.7, "upper_mark_eV": -2.8}, "O 2p": {"electrons_per_atom": 4.7, "centre_eV": -3.03, "lower_mark_eV": -6.7, "upper_mark_eV": -0.5}, "N 2p": {"electrons_per_atom": 3.7, "centre_eV": -5.62, "lower_mark_eV": -10.2, "upper_mark_eV": -0.7}}, "shares_within_0.3_eV_of_the_valence_band_top_percent": {"C 2p": 70, "N 2p": 15, "O 2p": 10, "H 1s": 3, "the rest": 1}, "shares_within_0.3_eV_of_the_conduction_band_bottom_percent": {"C 2p": 79, "O 2p": 9, "N 2p": 4, "H 1s": 2, "the rest": 5}, "shares_of_the_highest_filled_state_percent": {"C 2p": 73, "N 2p": 15, "O 2p": 6, "H 1s": 4, "the rest": 1}, "shares_of_the_lowest_empty_state_percent": {"C 2p": 81, "O 2p": 9, "N 2p": 3, "H 1s": 2, "the rest": 5}}, "ground_state": {"method": "r²SCAN+rVV10", "program": "our DFT code", "energy_above_hull_meV_per_atom": 124, "magnetic_order": "none"}, "notes_on_the_results": {"notes": ["What a shell has below the lowest energy that is counted, as in the 2s bands of N, O and F, is left out, so its count can be short. That limit may run through a band here, so the marks and centres of N 2p may depend on it.", "The remaining notes are on the crystal's structure and ground state.", "Its volume ends 8% smaller than in the measured structure from which it began. The calculation leaves out thermal and zero-point expansion."]}, "run_times": {"this_property": ["Our DFT code, r²SCAN+rVV10 single point with density of states (70 atoms, 75 k-points, 360-point k-mesh for the density of states): 2.0 min on 16 vCPUs (AMD EPYC)."]}}